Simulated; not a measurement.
{"formula": "Ba2Rh2In", "space_group": "Immm", "property": "Bader charges", "method": {"name": "r²SCAN, with Bader's analysis of the density", "program": "our DFT code", "known_error": "In our tests on over 100 crystals, our DFT code's and VASP's mean charges of an element differed by 0.01 e in the median, and by about 0.3 e at most, in perchlorates, where our DFT code's match a calculation with all the electrons."}, "notes": ["A Bader charge is not an oxidation state: in a salt it's usually smaller, and in an alloy it also counts how the atoms share the space.", "Our own script averages the atoms' charges, and gives any maximum of the density on a bond between two like atoms of a non-metal or metalloid to those atoms.", "Electrons between the atoms, as in an electride, count as an atom's unless the density has a maximum there."], "values": {"mean_charges_e": {"Ba": 1.09, "Rh": -1.07, "In": -0.05}, "mean_basin_volumes_Å3": {"Ba": 27.4, "Rh": 26.6, "In": 26.1}}, "structure": {"cell": {"a": 4.366, "b": 6.097, "c": 10.071}, "sites": [["Ba", "4i", 0, 0, 0.3025], ["Rh", "4g", 0, 0.2764, 0], ["In", "2b", 0, 0.5, 0.5]], "relaxed_in": "r²SCAN", "starting_structure": "a calculated one from the Alexandria database"}, "ground_state": {"method": "r²SCAN", "program": "our DFT code", "energy_above_hull_meV_per_atom": 32, "magnetic_order": "none"}, "notes_on_the_results": {"notes": ["The remaining notes are on the crystal's structure and ground state.", "The crystal lies 32 meV per atom above another structure of this formula, one from OQMD in space group C2/c."]}, "run_times": {"this_property": ["Our DFT code, r²SCAN single point with Bader charges (5 atoms, 768 k-points): 22 s on 4 vCPUs (AMD EPYC)."]}}